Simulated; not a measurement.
{"formula": "Y2Ru5B4", "space_group": "Fmmm", "property": "relaxed structure and formation energy", "method": {"name": "r²SCAN", "program": "dft", "known_error": "On alloys and other crystals with few anions or none in our tests, it missed measured formation enthalpies by 0.05 eV per atom and volumes by 1.5% on average. Its competing phases and elements may have used any of our builds. Put on one zero, their energies agreed within 0.13 meV per atom in nine of ten, but about one magnetic run in fifty ended in another state."}, "notes": ["A learned potential took the relaxation's first steps, and DFT finished it. No distortion of lower symmetry was looked for, except any that an order of spins or orbitals brings, so the crystal may be unstable against one.", "The hull is built from a list of measured and predicted phases of these elements, in the same method. Most of those were relaxed by a learned potential and then loosely by DFT, which in a few left the potential's cell as it was.", "In our tests the cohesive energies of 22 transition metals missed by 0.4 eV per atom on average, and a compound carries its elements' errors in proportion.", "The states at the Fermi level are averaged over about 0.1 eV.", "A label such as Ru1 counts that element's sites, in the structure's order.", "The formation energy is relative to hcp Y (ferromagnetic in r²SCAN, unlike the real metal; the moments lower that metal by about 40 meV per Y atom), hcp Ru and α-rhombohedral B.", "Our list of phases has no other structure of this formula, so none was compared."], "structure": {"cell": {"a": 5.493, "b": 9.487, "c": 11.521}, "sites": [["Y", "8i", 0, 0, 0.3591], ["Ru", "4a", 0, 0, 0], ["Ru", "8e", 0.25, 0.25, 0], ["Ru", "8f", 0.25, 0.25, 0.25], ["B", "16m", 0, 0.1651, 0.1314]], "relaxed_in": "r²SCAN", "before_relaxation": {"source": "a calculated one from the Alexandria database", "space_group": "Fmmm", "cell": {"a": 5.527, "b": 9.577, "c": 11.555}, "sites": [["Y", "8i", 0, 0, 0.3583], ["Ru", "4a", 0, 0, 0], ["Ru", "8e", 0.25, 0.25, 0], ["Ru", "8f", 0.25, 0.25, 0.25], ["B", "16m", 0, 0.1645, 0.1313]]}}, "values": {"formation_energy_eV_per_atom": -0.537, "energy_above_hull_meV_per_atom": 24, "cohesive_energy_eV_per_atom": 6.4, "band_gap_eV": 0.0, "states_at_fermi_level_per_eV_per_atom": 0.61, "unenhanced_sommerfeld_coefficient_mJ_per_K2_per_mol_of_atoms": 1.44, "density_g_per_cm3": 8.04, "volume_Å3_per_atom": 13.65, "magnetic_order": "none", "dimensions_of_bonding": 3, "is_polar": false, "nearest_neighbours_Å": {"Ru–B": 2.1, "Y–Ru": 3.02}, "neighbours": {"Y": "10 Ru (4 at 3.02 and 6 at 3.19 Å), 8 B (2 at 3.06, 4 at 3.16 and 2 at 3.18 Å) and 3 Y (1 at 3.25 and 2 at 3.72 Å)", "Ru1": "4 B at 2.18 Å, 4 Ru at 2.74 Å and 4 Y at 3.19 Å", "Ru2": "4 B at 2.20 Å, 6 Ru (2 at 2.74, 2 at 2.75 and 2 at 2.88 Å) and 4 Y at 3.19 Å", "Ru3": "4 B at 2.10 Å, 4 Ru (2 at 2.75 and 2 at 2.88 Å) and 4 Y at 3.02 Å", "B": "5 Ru (2 at 2.10, 1 at 2.18 and 2 at 2.20 Å) and 4 Y (1 at 3.06, 2 at 3.16 and 1 at 3.18 Å)"}, "lowest_mixture_of_other_formulas": [{"formula": "YRu2B2", "space_group": "Fddd", "share_of_atoms": 0.909, "formation_energy_eV_per_atom": -0.617, "structure_is_by_analogy": true}, {"formula": "Ru", "share_of_atoms": 0.091}], "energy_above_that_mixture_meV_per_atom": 24}, "notes_on_the_results": {"notes": ["The relaxed crystal is itself among the listed phases, one from Alexandria.", "No lower state came from starting with parallel or opposed spins."]}, "run_times": {"relaxation_and_ground_state": ["The learned potential PET-MAD, first guess at the structure, which DFT may not use (11 atoms): 12 s on 4 vCPUs (AMD EPYC).", "r²SCAN single point, 7 runs (11 atoms): from 8 s (240 k-points, light settings) to 24 s (245 k-points, spin-polarised, light settings) on 4 vCPUs (AMD EPYC), summing to 1.9 min.", "r²SCAN single point, 5 runs: from 8 s (11 atoms, 9×9×9 k-mesh) to 16 s (22 atoms, 120 k-points, spin-polarised, light settings) on 16 vCPUs (AMD EPYC), summing to 65 s.", "r²SCAN relaxation (11 atoms, 256 k-points, 6 steps): 8 s on 16 vCPUs (AMD EPYC).", "r²SCAN single point with band energies (11 atoms, 7×7×7 k-mesh, bands at 258 k-points): 14 s on 16 vCPUs (AMD EPYC).", "Together these used 32 vCPU-minutes."]}}